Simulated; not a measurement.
{"step": "CHOH* → COH* + H*", "face": "Al₃Sc(111)", "about": "Part of a network of reactions for the thermal atomic layer deposition of Al3Sc on itself. The slab was cut from the crystal at rev-vdW-DF2's lattice (a = 4.094 Å), and is 7.3 Å thick, with its lowest 50% of atoms held and Al and Sc outermost. In rev-vdW-DF2 it had the lowest surface energy of 9 endings of 5 low-index faces that aren't polar, each in its smallest cell, at chemical potentials midway between those of the film's equilibria with its two neighbouring solids. In rev-vdW-DF2's tests of this slab with Cl, CO and an adatom, a finer k-mesh than the energies' moved an energy of adsorption by up to 0.03 eV (2.3%), a wider cell (where the site was the same) by 0.04 eV (2.8%), and more held layers by 0.11 eV (7.6%), where the percentages are of those energies' mean size.", "method": "Plane-wave PAW DFT in our DFT code. rev-vdW-DF2 made the structures and vibrations, from starts that learned potentials proposed, and r²SCAN+rVV10, optB88-vdW and RPBE are single points on those structures. optB88-vdW is close kin to rev-vdW-DF2, so their agreement shows little, and RPBE has no dispersion, so it binds large fragments too weakly. A star marks what is adsorbed. Each fragment is alone in its cell on a clean face, where a film that grows is crowded and rough. Energies are electronic, with no zero-point energy unless they say so. The slab is Al48Sc16, with its lowest 32 atoms held, in a cell of 1.16 nm² by 22.5 Å, with a dipole correction. Its k-mesh is 2×2 shifted for structures and 3×3 shifted for energies, which are extrapolated from a Gaussian smearing of 0.2 eV. Each energy had a search for lower electronic states. rev-vdW-DF2's also tested for a magnet, and the other methods have spin only where it found one. Wavenumbers are with the slab held still, so by the reduced mass the stretch of a bond to one of its atoms is too low, by up to about half where that atom is much the lighter. Reactants and products are each at their lowest found, and apart, from runs that aren't among those timed here. Atoms count as bonded within 1.22 times the sum of their covalent radii plus 0.1 Å, and hollows of different stacking aren't told apart.", "search": "The learned potential PET-MAD began 18 scans and 40 guesses with the bonds half made, and refined the lowest, which it also tried at 24 other places. Another learned potential climbed from 32 copies of the lowest tops. DFT tried 3 of the lowest paths, and a lower one may exist. Moves between sites and conformers are taken to be faster than the step. One calculator jumped between all these structures, which is the likely cause of any warning on its trajectory's energy.", "known_errors": ["Against 15 barriers of small molecules on Ru, Rh, Ir and NiAl, derived from measurements (three are those of functionals that match molecular beams, one of them RPBE), the mean absolute error was 0.41 eV (46% of the mean size) in rev-vdW-DF2, 0.50 (55%) in r²SCAN+rVV10, 0.35 (39%) in optB88-vdW and 0.16 (18%) in RPBE. On average rev-vdW-DF2 put the 7 from the gas 0.56 eV (77%) too low, the 5 splittings on the surface 0.29 eV (31%) too low and the 3 recombinations 0.28 eV (22%) too high. In rev-vdW-DF2, 29 differences between them of over 0.2 eV (0.87 on average) were 58% off, and 86% had the right sign. So rev-vdW-DF2 missed our pass mark (0.2 eV and 25%, with differences under 50% off and 85% right in sign). RPBE met it. Trends between faces are barely tested. No measured case had a halogen, a precursor or a large ligand, or was on Mo or a silicide.", "A random 162 steps were searched again on PET-MAD alone, about three times as hard and from another seed. In rev-vdW-DF2 its top was over 0.1 eV lower (about 14% of a typical barrier) in 24, and that much higher in 11. Only 10 of the lower ones were converged saddles that lead to the products, and those were at most 0.5 eV lower.", "As a test of the program alone, VASP made r²SCAN+rVV10 single points on the same structures for 1099 steps of smaller fragments without spin. Its barriers differed from our DFT code's by a mean 0.004 eV (0.6% of their mean size), and by at most 0.03."], "outcome": "The top is a saddle that was converged on DFT's forces, with a negative curvature along its mode. DFT relaxations from its two sides gave the structures before and after it. Those could stop at 0.05 eV/Å, so either may be a shelf and no true minimum.", "top_above_the_reactants_eV": {"rev-vdW-DF2": 1.34, "r²SCAN+rVV10": 1.48, "optB88-vdW": 1.36, "RPBE": 1.29, "range": "0.19 eV, 14% of their mean size (0.14 eV without RPBE)"}, "reaction_energy_eV": {"rev-vdW-DF2": 0.55, "r²SCAN+rVV10": 0.63, "optB88-vdW": 0.51, "RPBE": 0.63, "range": "0.12 eV, 21% of their mean size (0.12 eV without RPBE)", "signs": "agree"}, "rates": {"about": "By transition-state theory, at kT/h over the highest in free energy of the top and the two sides, with no tunnelling, diffusion or count of equivalent paths. Where two fragments meet, a constant is per site, and is to be multiplied by both coverages. The adsorbate's atoms vibrate harmonically on a rigid slab, with imaginary modes and those under 50 cm⁻¹ raised to that, which understates the entropy of what is loosely bound.", "°C": [200, 300, 400], "forward": {"rev-vdW-DF2_zero_point_change_to_the_top_eV": -0.16, "rev-vdW-DF2_prefactor_over_the_top_at_300_°C_per_s": "2.5e+13", "log10_rate_constant_per_s": {"rev-vdW-DF2": [0.8, 3.1, 4.7], "r²SCAN+rVV10": [-0.8, 1.8, 3.6], "optB88-vdW": [0.5, 2.8, 4.5], "RPBE": [1.3, 3.5, 5.0], "range": [2.1, 1.7, 1.4], "range_without_RPBE": [1.6, 1.3, 1.1]}}, "backward": {"rev-vdW-DF2_zero_point_change_to_the_top_eV": -0.05, "rev-vdW-DF2_prefactor_over_the_top_at_300_°C_per_s": "3.4e+13", "log10_rate_constant_per_s": {"rev-vdW-DF2": [5.6, 7.1, 8.1], "r²SCAN+rVV10": [4.8, 6.4, 7.5], "optB88-vdW": [4.9, 6.4, 7.5], "RPBE": [6.9, 8.2, 9.0], "range": [2.1, 1.8, 1.5], "range_without_RPBE": [0.8, 0.7, 0.6]}}}, "in_rev-vdW-DF2": {"apart": {"CHOH*": "C to 2 Al and 1 Sc; O to 1 Sc", "COH*": "C to 2 Al and 1 Sc; O to 1 Sc", "H*": "H to 2 Al and 1 Sc"}, "along_the_path": {"before": {"eV_against_the_top_on_the_structures_mesh": -0.8, "parting_C1–H2_Å": 1.14, "bonded": "C to 2 Al and 1 Sc; H to 1 Sc"}, "top": {"eV_against_the_top_on_the_structures_mesh": 0.0, "parting_C1–H2_Å": 1.71, "bonded": "C to 2 Al and 1 Sc; H to 1 Al and 1 Sc"}, "after": {"eV_against_the_top_on_the_structures_mesh": -0.41, "parting_C1–H2_Å": 3.02, "bonded": "C to 2 Al and 1 Sc; H to 2 Al and 1 Sc"}}, "at_the_top": {"bonds_to_the_slab_Å": {"C1–Sc(s)": [2.09], "C1–Al(s)": [2.11, 2.53], "H2–Al(s)": [1.92], "H2–Sc(s)": [1.95]}, "own_bonds_Å": {"C1–O3": 1.35, "O3–H4": 0.98}, "bader_charge_e": -1.55, "bader_charges_e": {"C1": -0.53, "H2": -0.49, "O3": -1.09, "H4": 0.56}, "work_function_eV": {"clean": 4.43, "with_it": 4.13}, "d_band_centre_of_the_bonded_atoms_when_clean_eV": 1.95, "largest_move_of_a_slab_atom_Å": 0.14, "wavenumbers_cm-1": "787i 85 153 323 353 360 487 719 1122 1242 1271 3534", "structure_Å": "C1 0.00 0.00 1.34; H2 -1.12 1.29 1.18; O3 -0.08 -0.55 2.57; H4 0.44 -0.01 3.20; Sc(s) 0.32 1.45 -0.13; Al(s) -1.11 -1.13 -0.06; Al(s) 1.88 -0.98 -0.04; Al(s) -2.59 1.55 -0.02"}}, "run_times": ["a search for a fragment's poses with the learned potential PET-MAD (68 atoms): 96 s on 16 vCPUs (AMD EPYC).", "a search for a step's saddles with the learned potential PET-MAD (68 atoms): 308 s on 16 vCPUs (Intel Xeon).", "rev-vdW-DF2 search for a saddle and its ends in our DFT code, with the learned potential PET-MAD choosing the steps (68 atoms): 442 s on 16 vCPUs (AMD EPYC).", "rev-vdW-DF2 relaxation of a slab in our DFT code (64 atoms): 17 s on 16 vCPUs (AMD EPYC).", "rev-vdW-DF2 single point on a slab in our DFT code, with a search for lower electronic states, 3 runs (64 to 68 atoms): 12 to 125 s each on 16 vCPUs (AMD EPYC).", "r²SCAN+rVV10 single point on a slab in our DFT code, with a search for lower electronic states, 2 runs (64 to 68 atoms): 69 to 96 s each on 16 vCPUs (AMD EPYC, Intel Xeon).", "optB88-vdW single point on a slab in our DFT code, with a search for lower electronic states, 2 runs (64 to 68 atoms): 29 s each on 16 vCPUs (AMD EPYC).", "RPBE single point on a slab in our DFT code, with a search for lower electronic states, 2 runs (64 to 68 atoms): 16 to 25 s each on 16 vCPUs (AMD EPYC).", "searches for saddles and their ends with a learned potential, and not DFT (68 atoms): 23 s on one shared H100.", "rev-vdW-DF2 force constants of an adsorbate by finite differences in our DFT code (68 atoms): 258 s on 16 vCPUs (AMD EPYC)."]}